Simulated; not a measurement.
{"formula": "La2Pd2In3", "space_group": "C2/m", "property": "plasma frequency and Fermi velocity", "method": {"name": "r²SCAN", "program": "The DFT code and BoltzTraP2 26.3.1", "known_error": "In our tests on 28 metals, its plasma frequencies missed the measured ones by 13% in the median and were mostly too high, most of all in the magnets Fe and FeSn, at 1.7 and 2.6 times the measured."}, "notes": ["BoltzTraP2 interpolated the bands from 947 irreducible k-points. The sums over the Fermi surface are at 300 K, without spin–orbit coupling. The plasma frequency is Drude's, unscreened. All electrons are taken to have one mean free path λ, which isn't calculated. Correlations that make electrons heavier are left out."], "structure": {"cell": {"a": 10.667, "b": 4.591, "c": 7.532, "beta": 113.81}, "sites": [["La", "4i", 0.3552, 0, 0.2131], ["Pd", "4i", 0.3584, 0, 0.7841], ["In", "2a", 0, 0, 0], ["In", "4i", 0.1268, 0, 0.4405]], "relaxed_in": "r²SCAN", "starting_structure": "a calculated one from the Alexandria database"}, "values": {"plasma_frequency_eV": 3.55, "rms_fermi_velocity_1e5_m_per_s": 4.34, "resistivity_times_mean_free_path_1e-16_ohm_m2": 18.0, "lowest_plasma_frequency_eV": 3.26, "highest_plasma_frequency_eV": 4.01, "resistivity_times_mean_free_path_along_best_axis_1e-16_ohm_m2": 14.4, "resistivity_times_mean_free_path_along_worst_axis_1e-16_ohm_m2": 21.4}, "ground_state": {"method": "r²SCAN", "program": "dft", "energy_above_hull_meV_per_atom": 54, "magnetic_order": "none"}, "notes_on_the_results": {"notes": ["The plasma frequency is 4.01 eV at 2° from c, 3.34 at 2° from the normal to the bc plane and 3.26 along b, with a root mean square of 3.55. On their own k-mesh, these sums have 0.62 states per eV and atom at the Fermi level.", "The resistivity times λ is 14.4 × 10⁻¹⁶ Ω m² at 5° from c, 19.6 at 5° from the normal to the bc plane and 21.4 along b, with a harmonic mean of 18.0."]}, "run_times": {"this_property": ["r²SCAN single point with band energies, 5 runs (7 atoms, 288 k-points): from 15 s (bands at 128 k-points) to 27 s (bands at 320 k-points) on 16 vCPUs (Intel Xeon), summing to 1.8 min.", "BoltzTraP2, band interpolation and Boltzmann transport, 3 runs (7 atoms, 5 bands): from 7 s (128 irreducible k-points) to 10 s (947 irreducible k-points) on 4 vCPUs (Intel Xeon), summing to 25 s.", "Together these used 30 vCPU-minutes."]}}